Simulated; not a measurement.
{"formula": "La2WO6", "space_group": "Pmn2_1", "property": "point defect", "of": {"defect": "O vacancy", "site": ["O", "2a", 0, 0.0077, 0.5414]}, "method": {"name": "DD-RSH-CAM supercell at one k-point, with the atoms held where r²SCAN left them after a search in PBEsol, and corrected for its size", "program": "VASP 6.6.1, with our DFT code for the band gap and the permittivities, and pydefect 0.10.1 for the correction", "known_error": "Seven anion vacancies' levels were 0.2 eV from measured ones on average."}, "notes": ["The remaining notes are on the crystal's structure and ground state.", "A real form can lie above another if it is made at high pressure or temperature. DFT can also misrank two forms, as r²SCAN puts rutile above anatase, and hcp Co above bcc.", "In a wide-gap oxide of Ti, V, Nb, Ta, Mo or W, the gap in r²SCAN is typically 0 to 15% below the measured edge of absorption, by our tests."], "caution": "Some of these results are doubtful; see the notes after them.", "values": {"host_band_gap_eV": 5.61, "stable_charges": [2, 1, 0], "further_charges_may_be_stable": true, "transition_levels": [{"charges": "+2/+1", "above_valence_band_eV": 4.14, "below_conduction_band_eV": 1.47}, {"charges": "+1/0", "above_valence_band_eV": null, "below_conduction_band_eV": null}]}, "structure": {"cell": {"a": 16.578, "b": 8.89, "c": 5.529}, "sites": [["La", "2a", 0, 0.0371, 0], ["La", "2a", 0, 0.7106, 0.4158], ["La", "4b", 0.1598, 0.0059, 0.5065], ["La", "4b", 0.1811, 0.3411, 0.0371], ["W", "2a", 0, 0.2492, 0.5205], ["W", "4b", 0.1682, 0.7299, 0.989], ["O", "2a", 0, 0.0077, 0.5414], ["O", "2a", 0, 0.4482, 0.5373], ["O", "4b", 0.0794, 0.2117, 0.2743], ["O", "4b", 0.0837, 0.2139, 0.7565], ["O", "4b", 0.0957, 0.874, 0.17], ["O", "4b", 0.0996, 0.7709, 0.7283], ["O", "4b", 0.1108, 0.5828, 0.1494], ["O", "4b", 0.2296, 0.572, 0.8593], ["O", "4b", 0.2416, 0.798, 0.231], ["O", "4b", 0.2449, 0.8608, 0.7701]], "relaxed_in": "r²SCAN", "starting_structure": "a measured one from the Crystallography Open Database"}, "ground_state": {"method": "r²SCAN", "program": "our DFT code", "energy_above_hull_meV_per_atom": 7, "magnetic_order": "none"}, "notes_on_the_results": {"notes": ["Charges from +2 to 0 were calculated, in a supercell of 108 atoms whose images lie 10.5 Å apart. There, at one mean-value k-point, away from Γ, VASP relaxed seven defect structures with PBEsol, and then, with r²SCAN, the best at each charge that the defect held. A relaxation stops, often at its first step in the second functional, once it is predicted to gain under 4 meV more in the first or 8 meV in the second, and that gain is counted. One that runs out of steps may have up to 50 meV left. The size correction (after Kumagai and Oba) uses a static permittivity of 18 to 25 by axis. Of three sites it is on the one that is lowest at a charge of +2, by 0.92 and 1.40 eV in PBEsol. Its other charges were started only there, and on another site its levels may differ. Of the ten sites that O has, only three were calculated.", "VASP then ran DD-RSH-CAM on two of the defect's structures and on the perfect cell, with the atoms held. Those are the states that were stable in r²SCAN or might become so, and the hybrid hasn't tested any other charge. The valence-band top is the perfect cell's highest level, moved by r²SCAN's step from its k-point to the true top, and the gap of 5.6 eV is DD-RSH-CAM's by our DFT code. These values leave out spin–orbit coupling, which narrows the ground state's gap by 0.04 eV. DD-RSH-CAM's share of exact exchange falls from 100% at short range to 23% at long range, which is the inverse of the crystal's electronic permittivity, and is half way between at 0.4 Å. Where a band edge is made of d levels whose shell isn't full, DD-RSH-CAM's gap can be far too wide: by 1 to 3 eV in the monoxides from MnO to NiO (Liu et al., 2020, J. Phys.: Condens. Matter 32, 015502). In our tests it is 0.7 eV too wide in TiO₂, whose shell is empty, and in LiCoO₂, whose cobalt has no moment, it is 6.5 eV where HSE06 gives 4.2.", "As the Fermi level rises through the gap, the defect's charge goes from +2 to +1, then 0. (+2/+1) lies 4.14 eV above the valence-band top and 1.47 eV below the conduction-band bottom. (+1/0) isn't settled: at a charge of 0, a further electron may well be held like the one before it, but this method can't show by how much. It isn't known whether the defect can turn negative.", "Counting from the valence-band top, the study from r²SCAN's energies, in HSE06's gap of 4.3 eV, has (+2/+1) at 3.25 eV; (+1/0) not settled. That puts (+2/+1) 1.09 eV below HSE06's conduction-band bottom. That study's energy at a charge of +1 isn't plain r²SCAN's, whose self-interaction tends to spread a carrier. The trapped electron's energy is taken from its orbital, as calculated in the same structure without that carrier.", "At a charge of +2, its nearest W (at first 2.15 Å away) moves by under 0.05 Å on average, its nearest La (at first 2.55 Å away) moves about 0.2 Å outwards, and its 2 nearest O (at first 2.59 Å away) move about 0.35 Å inwards. At a charge of +1, with one unpaired electron and 84% of the atoms' spin on one W, its nearest W (at first 2.15 Å away) moves about 0.1 Å outwards, its nearest La (at first 2.55 Å away) moves about 0.15 Å outwards, and its 2 nearest O (at first 2.59 Å away) move about 0.3 Å inwards.", "With self-interaction taken out, the study in r²SCAN traps an electron 1.09 eV from the conduction-band bottom, at a charge of +1. Methods can differ by half an eV or more on such a carrier, even on one structure.", "The remaining notes are on the crystal's structure and ground state.", "The crystal lies 7 meV per atom above another structure of this formula, one from the Materials Project in space group P2_12_12_1."]}, "run_times": {"this_property": ["Our DFT code, r²SCAN DFPT permittivity and Born charges with their ground state (54 atoms, 12 k-points, further k-points of its own for the field's response): 2.1 min on 16 vCPUs (AMD EPYC).", "Our DFT code, RPA@r²SCAN dielectric matrix at one q-point with its ground state (54 atoms, 2 k-points, 3,399 empty bands, 100 eV screening cutoff): 7.2 min on 16 vCPUs (AMD EPYC).", "Our DFT code, DD-RSH-CAM single point (54 atoms, 8 k-points): 3.9 min on 32 vCPUs (AMD EPYC).", "Our DFT code, DD-RSH-CAM's screened stand-in single point with band energies (54 atoms, 8 k-points, bands at 2 k-points): 6.3 min on 32 vCPUs (AMD EPYC).", "Our DFT code, r²SCAN single point (54 atoms, 12 k-points): 43 s on 4 vCPUs (AMD EPYC).", "Our DFT code, HSE06 single point with band energies (54 atoms, 8 k-points, bands at 2 k-points): 6.3 min on 32 vCPUs (AMD EPYC).", "Our DFT code, r²SCAN single point with band energies (54 atoms, 30 k-points, bands at 4 k-points): 30 s on 16 vCPUs (AMD EPYC).", "Our DFT code, r²SCAN DFPT Γ-point phonons, permittivity and Born charges with their ground state (54 atoms, 12 k-points, further k-points of its own for the field's response): 8.0 min on 16 vCPUs (AMD EPYC).", "pydefect, finite-size charge corrections, 11 runs: 2 to 5 s each on 4 vCPUs, summing to 28 s.", "Its runs, timed or not, include those on the perfect crystal, and the semilocal search for the defect's structures."]}}